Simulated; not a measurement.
{"formula": "Pd9Au2Sb", "space_group": "P4/mmm", "property": "plasma frequency and Fermi velocity", "method": {"name": "r²SCAN", "program": "The DFT code and BoltzTraP2 26.3.1", "known_error": "In our tests on 28 metals, its plasma frequencies missed the measured ones by 13% in the median and were mostly too high, most of all in the magnets Fe and FeSn, at 1.7 and 2.6 times the measured."}, "notes": ["BoltzTraP2 interpolated the bands from 4692 irreducible k-points. The sums over the Fermi surface are at 300 K, without spin–orbit coupling. The plasma frequency is Drude's, unscreened. All electrons are taken to have one mean free path λ, which isn't calculated. Correlations that make electrons heavier are left out."], "values": {"plasma_frequency_eV": 3.23, "rms_fermi_velocity_1e5_m_per_s": 2.95, "resistivity_times_mean_free_path_1e-16_ohm_m2": 16.2, "lowest_plasma_frequency_eV": 3.21, "highest_plasma_frequency_eV": 3.26, "resistivity_times_mean_free_path_along_best_axis_1e-16_ohm_m2": 14.8, "resistivity_times_mean_free_path_along_worst_axis_1e-16_ohm_m2": 17.0}, "structure": {"cell": {"a": 4.04, "c": 11.568}, "sites": [["Pd", "1a", 0, 0, 0], ["Pd", "2e", 0, 0.5, 0.5], ["Pd", "2g", 0, 0, 0.3328], ["Pd", "4i", 0, 0.5, 0.1652], ["Au", "2h", 0.5, 0.5, 0.335], ["Sb", "1c", 0.5, 0.5, 0]], "relaxed_in": "r²SCAN", "starting_structure": "a calculated one from the Alexandria database"}, "ground_state": {"method": "r²SCAN", "program": "dft", "energy_above_hull_meV_per_atom": 18, "magnetic_order": "none"}, "notes_on_the_results": {"notes": ["The plasma frequency is 3.21 eV in the ab plane and 3.26 along c, with a root mean square of 3.23. On their own k-mesh, these sums have 0.72 states per eV and atom at the Fermi level.", "The resistivity times λ is 17.0 × 10⁻¹⁶ Ω m² in the ab plane and 14.8 along c, with a harmonic mean of 16.2."]}, "run_times": {"this_property": ["r²SCAN single point with band energies (12 atoms, 256 k-points, bands at 50 k-points): 20 s on 4 vCPUs (AMD EPYC).", "r²SCAN single point with band energies, 18 runs (12 atoms, 256 k-points): from 15 s (bands at 115 k-points) to 69 s (bands at 578 k-points) on 16 vCPUs, summing to 9.0 min.", "BoltzTraP2, band interpolation and Boltzmann transport, 5 runs (12 atoms, 10 bands): from 6 s (50 irreducible k-points) to 30 s (1,734 irreducible k-points) on 4 vCPUs (AMD EPYC), summing to 59 s.", "BoltzTraP2, band interpolation and Boltzmann transport (12 atoms, 10 bands, 4,692 irreducible k-points): 2.0 min on 32 vCPUs (AMD EPYC).", "Together these used 3.5 vCPU-hours."]}}